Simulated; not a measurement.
{"formula": "MgIn4S7", "space_group": "P-3m1", "property": "effective masses", "method": {"name": "r²SCAN+rVV10 without spin–orbit coupling or phonons, as the bare bands' conductivity masses, averaged over each edge's carriers at 300 K", "program": "The DFT code and BoltzTraP2 26.3.1", "known_error": "In our tests against HSE06 with spin–orbit coupling, r²SCAN's mean masses were 8% off for the electrons of 12 semiconductors and 13% off for the holes of nine, which were mostly too light."}, "notes": ["A carrier's mass is the harmonic mean over directions.", "The distance to the next band is the least at one k-point, among the states within 0.1 eV of the edge.", "Coordinates of k are in the reciprocal axes of the conventional cell.", "The remaining notes are on the crystal's structure and ground state.", "The gap in r²SCAN+rVV10 is typically 20 to 30% too narrow, by our tests."], "structure": {"cell": {"a": 3.783, "c": 20.984}, "sites": [["Mg", "1a", 0, 0, 0], ["In", "2d", "1/3", "2/3", 0.1555], ["In", "2d", "1/3", "2/3", 0.4152], ["S", "1b", 0, 0, 0.5], ["S", "2c", 0, 0, 0.214], ["S", "2d", "1/3", "2/3", 0.6435], ["S", "2d", "1/3", "2/3", 0.9305]], "relaxed_in": "r²SCAN+rVV10", "starting_structure": "a calculated one from the Alexandria database"}, "values": {"electron_mass_mₑ": 0.45, "electron_masses_by_direction_mₑ": {"in the ab plane": 0.31, "along c": 4.5}, "electron_density_of_states_mass_mₑ": 1.2, "effective_density_of_conduction_states_at_300_K_per_cm3": 3.4e+19, "conduction_bottom_at": "M", "distance_to_the_next_conduction_band_eV": 0.44, "hole_mass_mₑ": 0.91, "hole_masses_by_direction_mₑ": {"in the ab plane": 3.2, "along c": 0.37}, "hole_density_of_states_mass_mₑ": 4.5, "effective_density_of_valence_states_at_300_K_per_cm3": 2.4e+20, "valence_top_at": "near k = (0.04, 0.08, 0.05)", "distance_to_the_next_valence_band_eV": 0.12}, "ground_state": {"method": "r²SCAN+rVV10", "program": "dft", "energy_above_hull_meV_per_atom": 48, "magnetic_order": "none"}, "run_times": {"this_property": ["r²SCAN+rVV10 single point with band energies, 2 runs (12 atoms, 36 k-points): 7 s (bands at 1 k-point) and 13 s (bands at 32 k-points) on 4 vCPUs (AMD EPYC).", "r²SCAN+rVV10 single point with band energies, 5 runs (12 atoms, 36 k-points): from 11 s (bands at 168 k-points) to 18 s (bands at 320 k-points) on 16 vCPUs (AMD EPYC), summing to 73 s.", "BoltzTraP2, band interpolation and Boltzmann transport (12 atoms, 12 bands, 673 irreducible k-points): 33 s on 4 vCPUs (AMD EPYC).", "Together these used 23 vCPU-minutes."]}}